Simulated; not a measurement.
{"formula": "(NH4)2FeCl5·H2O", "space_group": "Pnma", "property": "refractive index and optical absorption", "method": {"name": "r²SCAN+U+rVV10 by independent particles, moved to HSE06's gap, without excitons, local fields, phonons or spin–orbit coupling", "program": "dft", "known_error": "We have no test on magnets, and in our tests on 54 other crystals with direct gaps over 1.2 eV, it missed the refractive index measured below the gap by 3% on average."}, "notes": ["In a magnet one shift for all transitions is crude, and those within an ion's own shell, which colour many such crystals, are missing.", "The onsets share the error of HSE06's gap. In our tests on 44 magnetic insulators of 3d metals, HSE06 missed the measured gap, mostly an edge of absorption, by 0.7 eV on average, and was usually too wide.", "Coordinates of k are in the reciprocal axes of the conventional cell.", "The remaining notes are on the crystal's structure and ground state.", "In our tests on oxides, the gap in r²SCAN with a U missed measured ones by 0.5 eV on average, and was about as often too wide as too narrow.", "r²SCAN+U+rVV10 can choose the wrong magnetic order, or give one to a crystal that really has none."], "structure": {"cell": {"a": 13.308, "b": 9.951, "c": 6.861}, "sites": [["N", "8d", 0.1387, 0.0076, 0.1706], ["H", "8d", 0.0355, 0.6708, 0.5502], ["H", "8d", 0.1116, 0.581, 0.1144], ["H", "8d", 0.1013, 0.0877, 0.1094], ["H", "8d", 0.1289, 0.4913, 0.3189], ["H", "8d", 0.2142, 0.0163, 0.1423], ["Fe", "4c", 0.1259, 0.25, 0.6771], ["O", "4c", 0.5043, 0.25, 1.0184], ["Cl", "4c", 0.006, 0.25, 0.9532], ["Cl", "4c", 0.2366, 0.25, 0.4172], ["Cl", "4c", 0.2562, 0.25, 0.8988], ["Cl", "8d", 0.1092, 0.0093, 0.6674]], "relaxed_in": "r²SCAN+U+rVV10 (U = 2.5 eV on Fe)", "starting_structure": "a measured one from the Crystallography Open Database"}, "values": {"refractive_index_at_long_wavelengths": 1.79, "electronic_permittivity": 3.2, "refractive_index_at_589_nm": 1.85, "refractive_index_at_589_nm_by_polarisation": {"along a": 1.84, "along b": 1.86, "along c": 1.86}, "birefringence_at_long_wavelengths": 0.019, "birefringence_at_589_nm": 0.019, "abbe_number": 14, "onset_of_direct_absorption_at_1_per_μm_eV": 3.18, "onset_above_band_gap_eV": 0.13, "onset_of_direct_absorption_at_10_per_μm_eV": 3.62, "direct_absorption_at_589_nm_per_μm": 0, "efficiency_of_an_ideal_solar_cell_0.5_μm_thick_by_direct_absorption_percent": 2.9}, "measured": ["Measured: refractive index 1.78 (at 589 nm).", "Measured: refractive index 1.78 (at 589 nm, single value).", "Measured: refractive index 1.78 (orthorhombic, at 589 nm, anisotropic crystal)."], "ground_state": {"method": "r²SCAN+U+rVV10", "program": "dft", "energy_above_hull_meV_per_atom": 0, "magnetic_order": "antiferromagnetic"}, "notes_on_the_results": {"notes": ["Every transition is moved up by 0.84 eV, which makes the least direct gap 3.06 eV, as in HSE06. That is also its band gap.", "The transition across r²SCAN+U+rVV10's least direct gap, at the zone-boundary point k = (0, 0.5, 0), is forbidden or nearly so: its Kane energy 2|p|²/m is under 0.01 eV. The first transition at that point whose mean Kane energy is 1 eV or more lies 2.86 eV higher.", "Some polarisation reaches 1 per μm at 3.17 eV, and at 3.33 eV all of them do, a spread of 0.16 eV. By axis, it is first reached at 3.31 eV along a, 3.33 eV along b and 3.17 eV along c.", "Up to 10 eV, the mean ε₂, smoothed by 0.1 eV, has peaks of 2.6 at 4.0 eV and 2.0 at 5.9 eV.", "Sunlight (AM1.5G) offers 1.6 mA/cm² above the band gap of 3.06 eV, of which a film 500 nm thick on a mirror, with no reflection at its front, absorbs 1.1. With only the radiative loss of a perfect absorber with that gap, a film's efficiency would be 2.9%."]}, "run_times": {"this_property": ["HSE06 single point with band energies (76 atoms, 12 k-points, bands at 6 k-points, spin-polarised): 96 s on 32 vCPUs (AMD EPYC).", "r²SCAN+U+rVV10 single point with independent-particle optics (76 atoms, 54 k-points, 378 bands, k·p interpolation between the k-points, spin-polarised): 8.2 min on 16 vCPUs (Intel Xeon).", "r²SCAN+U+rVV10 single point with independent-particle optics (76 atoms, 54 k-points, 1 k-point for the optics, 123 empty bands, spin-polarised): 2.9 min on 16 vCPUs (AMD EPYC).", "Together these used 3.8 vCPU-hours."]}}